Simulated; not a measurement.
{"formula": "NaBrF2", "space_group": "P6_3/mmc", "property": "spin–orbit splittings at the band edges", "method": {"name": "r²SCAN with spin–orbit coupling", "program": "dft", "known_error": "In our tests on 11 semiconductors with no atom heavier than tellurium, r²SCAN's split-off energies were typically 5% under the measured ones (in Carrier and Wei, arXiv:cond-mat/0403409), while its gaps are usually too narrow, and its spin splittings have had only one test against measurement (Sakano et al., arXiv:1205.3005)."}, "notes": ["The bands, and so the gap, were made self-consistent with spin–orbit coupling, with no atom moved.", "The crystal has an inversion, which with time reversal keeps every level twofold, so no band's spins are split.", "The remaining notes are on the crystal's structure and ground state.", "The gap of a halide in r²SCAN is typically 25 to 35% too narrow, by our tests."], "structure": {"cell": {"a": 3.767, "c": 11.783}, "sites": [["Na", "2a", 0, 0, 0], ["Br", "2c", "1/3", "2/3", 0.25], ["F", "4f", "1/3", "2/3", 0.0809]], "relaxed_in": "r²SCAN", "starting_structure": "a calculated one from the Alexandria database"}, "values": {"r²SCAN_gap_without_the_coupling_eV": 1.97, "r²SCAN_gap_with_the_coupling_eV": 1.81, "valence_top_at": "Γ", "conduction_bottom_at": "Γ", "valence_spin_splitting_meV": 0, "valence_spin_splitting_coefficient_α_eV_Å": 0, "conduction_spin_splitting_meV": 0, "conduction_spin_splitting_coefficient_α_eV_Å": 0}, "ground_state": {"method": "r²SCAN", "program": "dft", "energy_above_hull_meV_per_atom": 39, "magnetic_order": "none"}, "notes_on_the_results": {"notes": ["Without the coupling, neither edge is a threefold level that lies clear of the other bands, so no split-off energy is given."]}, "run_times": {"this_property": ["r²SCAN+SOC single point with band energies (8 atoms, 72 k-points, with a search for the band edges over many further k-points): 6 s on 16 vCPUs (Intel Xeon)."]}}